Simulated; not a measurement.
{"formula": "NbRu5Si4", "space_group": "P4/mmm", "property": "optical response and colour of a metal", "method": {"name": "r²SCAN", "program": "dft", "known_error": "In our tests on 21 metals, its reflectance near 633 nm missed the measured one by 4 percentage points in the median, but by 19 to 28 in copper, TiN and AuAl₂, and in an earlier test by 38 in VN."}, "notes": ["The spectrum is that of independent particles, without local fields or spin–orbit coupling. The free electrons' damping isn't calculated, but taken as 0.1 eV. The transitions between bands are smeared by 0.1 eV, and their lifetimes, which would smooth peaks and dips, are left out.", "A reflectance is a flat surface's at normal incidence, and the colour is that of its mirror reflection in daylight. They and ε are means over polarisations. The film is free-standing and has that mean ε, and the sunlight is AM1.5G. The sphere is far smaller than the wavelength, and a value for a range is a mean over photon energy.", "The lowest plasmon is taken as the first energy at which ε₁ rises through zero with an ε₂ under 2, or under 5 if that zero is sharp. The strongest peak of energy loss can lie far higher. Over 8 eV ε₁ often grazes zero, so the plasmon can be many eV wide, and another zero could have counted. Its energy hasn't been tested against measurement."], "structure": {"cell": {"a": 2.908, "c": 15.391}, "sites": [["Nb", "1a", 0, 0, 0], ["Ru", "1d", 0.5, 0.5, 0.5], ["Ru", "2h", 0.5, 0.5, 0.1249], ["Ru", "2h", 0.5, 0.5, 0.3123], ["Si", "2g", 0, 0, 0.2109], ["Si", "2g", 0, 0, 0.4042]], "relaxed_in": "r²SCAN", "starting_structure": "a calculated one from the Alexandria database"}, "values": {"unscreened_plasma_energy_of_free_electrons_eV": 5.62, "least_unscreened_plasma_energy_over_polarisations_eV": 4.11, "polarisation_of_plasmon_and_onset": "across c", "lowest_plasmon_eV": 23.92, "interband_onset_eV": null, "reflectance_percent": {"450 nm": 45, "550 nm": 45, "633 nm": 42, "650 nm": 41}, "permittivity_at_633_nm": {"ε1": 9.7, "ε2": 13}, "interband_ε2": {"0.5 eV": 28, "0.75 eV": 15, "1 eV": 14, "1.25 eV": 11, "1.5 eV": 10, "2 eV": 14, "3 eV": 19, "5 eV": 10}, "colour_CIELAB": {"L*": 72, "a*": -2, "b*": -1, "C*": 2}, "sunlight_absorbed_by_an_opaque_piece_percent": 46, "daylight_through_a_10_nm_film_percent": 27, "width_of_hyperbolic_range_eV": 0.0, "absorption_of_a_small_sphere_in_water_um2_per_um3": {"400 to 700 nm": 9.8, "700 to 1350 nm": 8.7}, "mean_interband_ε2_from_800_to_2500_nm": 14}, "ground_state": {"method": "r²SCAN", "program": "dft", "energy_above_hull_meV_per_atom": 20, "magnetic_order": "none"}, "notes_on_the_results": {"notes": ["The DFT code found the electrons' ground state again for the spectrum, with its own PAW datasets, at the structure that an earlier build had relaxed. The spectrum's ε₁ includes, at each photon energy, the part from the empty bands above those that are summed, and from the atoms' cores where their datasets allow that.", "The free electrons' plasma energy is 5.62 eV (6.2 across c and 4.1 along c). The plasmon is given for light polarised across c, where the crystal conducts best. That polarisation's ε₁ first rises through zero at 1.48 eV, but with an ε₂ of 6.5 that is too damped to count as a plasmon. The lowest zero that is sharp, or has little loss, is the plasmon at 23.92 eV.", "Up to 8 eV, the mean ε₂ of the transitions between bands has a local peak of 21 at 3.2 eV. For light polarised across c, the ε₂ of the transitions between bands is already over 1 at 0.3 eV, the lowest energy that is looked at, so no onset is given. A clear window, in which it stays under 1 just above the plasmon, is looked for only where the plasmon lies under 5 eV.", "Between 0.5 and 5 eV, a small sphere of it in water absorbs with its most prominent peak at 1.41 eV, where its cross-section for each volume is 18 μm² per μm³ and ε is −3.0 + 6.3i for the polarisation that absorbs most. By 5 eV that cross-section has risen further, to 51. The sphere's plasmon needs ε₁ near −3.5 and a small ε₂.", "From 3.98 eV to 4.44 eV, ε₁ is negative for one polarisation and positive for another, and that is the widest of several such stretches. But to count as hyperbolic it has to be larger in size than ε₂ in both, and no such range is 0.05 eV wide. Within that stretch it comes nearest at 4.28 eV, where ε is −3.0 + 14i across c and 1.4 + 14i along c."]}, "run_times": {"this_property": ["r²SCAN single point with independent-particle optics (10 atoms, 484 k-points, 73 empty bands, k·p interpolation between 242 of the k-points): 48 s on 16 vCPUs (Intel Xeon)."]}}